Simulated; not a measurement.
{"formula": "Zn2SnO4", "space_group": "Imma", "property": "point defect", "of": {"defect": "Dy on Zn's site", "site": ["Zn", "4e", 0, 0.25, 0.641]}, "method": {"name": "HSE06 supercell at one k-point, with the atoms held where r²SCAN left them after a search in PBEsol, and corrected for its size, with the 4f electrons of Dy held in the core, as many as Dy³⁺ has", "program": "VASP 6.6.1, with our DFT code for the band gap and the permittivities, and pydefect 0.10.1 for the correction", "known_error": "This sort of defect wasn't checked systematically, but donors' levels deeper than 0.1 eV were 0.3 eV from measured ones on average, and anion vacancies' 0.5 eV; any level at which the 4f shell of Dy gains or loses an electron is missing, and so is any charge that needs one."}, "notes": ["Charges from +1 to −1 were calculated, in a supercell of 84 atoms whose images lie 10.5 Å apart. There, at one mean-value k-point, away from Γ, VASP relaxed nine defect structures with PBEsol, and then, with r²SCAN, the best at each charge that the defect held. A relaxation stops, often at its first step in the second functional, once it is predicted to gain under 4 meV more in the first or 8 meV in the second, and that gain is counted. One that runs out of steps may have up to 50 meV left. The size correction (after Kumagai and Oba) uses a static permittivity of 10.7 to 11.2 by axis. Of two sites it is on the one that is lowest at a charge of +1, by 0.26 eV in PBEsol. Its other charges were started only there, and on another site its levels may differ.", "Only the nearest neighbours are listed, so longer bonds may be left out.", "The remaining notes are on the crystal's structure and ground state.", "The gap of an oxide of Zn, Cd, In or tetravalent Sn in r²SCAN is often half the real one."], "caution": "Some of these results are doubtful; see the notes after them.", "structure": {"cell": {"a": 5.996, "b": 6.236, "c": 8.672}, "sites": [["Zn", "4c", 0.25, 0.25, 0.25], ["Zn", "4e", 0, 0.25, 0.641], ["Sn", "4a", 0, 0, 0], ["O", "8h", 0, 0.0168, 0.2348], ["O", "8i", 0.2332, 0.25, 0.0008]], "relaxed_in": "r²SCAN", "starting_structure": "a calculated one from the Materials Project"}, "values": {"host_band_gap_eV": 2.82, "stable_charges": [1, 0], "further_charges_may_be_stable": true, "transition_levels": [{"charges": "+1/0", "above_valence_band_eV": 2.79, "below_conduction_band_eV": 0.03, "kind": "shallow donor"}]}, "ground_state": {"method": "r²SCAN", "program": "our DFT code", "energy_above_hull_meV_per_atom": 19, "magnetic_order": "none"}, "notes_on_the_results": {"notes": ["VASP then ran HSE06 on two of the defect's structures and on the perfect cell, with the atoms held. Those are the states that were stable in r²SCAN or might become so, and the hybrid hasn't tested any other charge. The valence-band top is the perfect cell's highest level, moved by r²SCAN's step from its k-point to the true top, and the gap of 2.8 eV is HSE06's by our DFT code. These values leave out spin–orbit coupling, which hardly changes the ground state's gap.", "As the Fermi level rises through the gap, the defect's charge goes from +1 to 0. (+1/0) is shallow: no deeper state of its electron was found, and a hydrogen-like model with a calculated band mass of 0.25 free-electron masses binds it by roughly 0.029 eV. No negative state was found to be stable in the gap.", "Counting from the valence-band top, the study from r²SCAN's energies, in the same gap, has (+1/0) shallow, about 0.029 eV from the conduction-band bottom by a hydrogen-like model.", "At a charge of +1, it has 4 O at 2.11 to 2.14 Å, where Zn had 4 O at 1.98 to 2.02 Å.", "In HSE06 some of the charge is in a band at a charge of 0, so that state is left out.", "The 4f electrons of Dy are held in the core, so any band edge, level or trapping that they would bring is left out. At a charge of −1 the extra electrons spread widely from each of the search's usual starting structures that settled in PBEsol, whose conduction band lies too low. So four distorted starting structures were relaxed again at a k-point where that band lies 0.92 eV higher. None gave a settled structure with those electrons localised in the gap. A DX centre isn't ruled out.", "These further numbers aren't settled. A state at a charge of 0 isn't counted, since some of the charge is in a band. If it is counted, then by HSE06's own states, at +1 and 0, (+1/0) lies 0.82 eV inside the conduction band. The energy of so spread an electron depends on the cell. At its one k-point, the perfect crystal's lowest empty level lies 1.03 eV above the conduction-band bottom, and the electron gains up to 0.13 eV by exchange with itself.", "A shallow level's depth isn't the hybrid's own, since the model takes its mass and permittivity from the study in r²SCAN. HSE06 often makes so wide a gap too narrow, by a few tenths of an eV or, in the widest, by over 2 eV, so levels may lie further from one edge or both than is given, and one just inside the true gap may be missed.", "The remaining notes are on the crystal's structure and ground state.", "Learned potentials relaxed some other structures of this formula and put them higher, and DFT didn't calculate them, so one may still be lower."]}, "run_times": {"this_property": ["Our DFT code, r²SCAN single point (14 atoms, 4×4×4 k-mesh): 7 s on 4 vCPUs (AMD EPYC).", "Our DFT code, HSE06 single point (14 atoms, 4×4×4 k-mesh): 36 s on 16 vCPUs (AMD EPYC).", "Our DFT code, r²SCAN single point with band energies (14 atoms, 5×5×5 k-mesh, bands at 4 k-points): 9 s on 4 vCPUs (AMD EPYC).", "Our DFT code, r²SCAN DFPT Γ-point phonons, permittivity and Born charges with their ground state (14 atoms, 5×5×5 k-mesh, further k-points of its own for the field's response): 59 s on 16 vCPUs (AMD EPYC).", "pydefect, finite-size charge corrections, 10 runs: 2 to 3 s each on 4 vCPUs (AMD EPYC), summing to 21 s.", "Its runs, timed or not, include those on the perfect crystal, and the semilocal search for the defect's structures."]}}